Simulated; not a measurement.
{"formula": "MoCo2Zn", "space_group": "P4/mmm", "property": "electric field gradients and quadrupole couplings", "method": {"name": "r²SCAN", "program": "dft", "known_error": "In our tests on 74 crystals, none a known magnet or with a U, 83 quadrupole couplings lay typically 10% from the measured ones, but small ones can be far off, and in four salts with nearly degenerate d orbitals Fe's Mössbauer splittings were mostly 1.6 to 3 times too large."}, "notes": ["The gradients are for atoms at rest. Vzz is the tensor's principal value of largest size. A coupling is the size of eQVzz/h, for the isotope's tabulated quadrupole moment Q (Stone, IAEA, INDC(NDS)-0833, 2021).", "The gradients are those of the magnetic state, whose order, uneven filling of the orbitals or slight distortion can give a site a gradient or an asymmetry that the structure's symmetry forbids. Where it makes a site's atoms differ, the largest is given. An NQR line leaves out the hyperfine field of that order, which would split it.", "The remaining notes are on the crystal's structure and ground state.", "r²SCAN puts the magnetic metals Cr, Fe and Co too low in energy beside many of their compounds, so one that has been made can seem unstable, most of all where that element is among its competing phases.", "r²SCAN can give a metal moments that are too large, or that the real one lacks, and can choose the wrong order."], "caution": "Some of these results are doubtful; see the notes after them.", "values": {"sites": {"Mo": {"Vzz_1e21_V_per_m2": 2.58, "asymmetry": 0.0, "isotope": "95Mo", "quadrupole_coupling_size_MHz": 1.37, "highest_NQR_line_MHz": 0.412}, "Co": {"Vzz_1e21_V_per_m2": 0.26, "asymmetry": 0.0, "Vzz_axis": "along c", "isotope": "59Co", "quadrupole_coupling_size_MHz": 2.66, "highest_NQR_line_MHz": 0.571}, "Zn": {"Vzz_1e21_V_per_m2": -0.57, "asymmetry": 0.0, "isotope": "67Zn", "quadrupole_coupling_size_MHz": 1.69, "highest_NQR_line_MHz": 0.508}}}, "structure": {"cell": {"a": 2.769, "c": 6.578}, "sites": [["Mo", "1a", 0, 0, 0], ["Co", "2h", 0.5, 0.5, 0.2561], ["Zn", "1b", 0, 0, 0.5]], "relaxed_in": "r²SCAN", "starting_structure": "a calculated one from the Alexandria database"}, "ground_state": {"method": "r²SCAN", "program": "dft", "energy_above_hull_meV_per_atom": 72, "magnetic_order": "antiferromagnetic"}, "notes_on_the_results": {"notes": ["At Co, a coarser mesh of k-points changes the gradient by 8%.", "By Löwdin's projections, Co's d orbitals hold 7.82 electrons, and dxy + dx²−y² − (dxz + dyz)/2 − dz² is −0.01, with z along the axis of Vzz. These counts move charge from anions to cations, so they compare only between sites with like neighbours, and to about 0.03 electron. A positive imbalance makes Vzz more positive, but uneven p orbitals, which aren't counted, often outweigh it.", "At Mo and Zn, a coarser mesh of k-points may change the gradient by up to a quarter, or by 0.04 × 10²¹ V/m² where it is small."]}, "run_times": {"this_property": ["r²SCAN single point with electric field gradients, 2 runs (8 atoms, spin-polarised): 38 s (1,944 k-points) and 39 s (3,969 k-points) on 16 vCPUs (AMD EPYC).", "r²SCAN single point (8 atoms, 2,352 k-points, spin-polarised): 35 s on 16 vCPUs (AMD EPYC).", "Together these used 30 vCPU-minutes."]}}